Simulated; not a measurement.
{"formula": "Mg17CuAl11", "space_group": "Cm", "property": "plasma frequency and Fermi velocity", "method": {"name": "r²SCAN", "program": "The DFT code and BoltzTraP2 26.3.1", "known_error": "In our tests on 28 metals, its plasma frequencies missed the measured ones by 13% in the median and were mostly too high, most of all in the magnets Fe and FeSn, at 1.7 and 2.6 times the measured."}, "notes": ["BoltzTraP2 interpolated the bands from 2062 irreducible k-points. The sums over the Fermi surface are at 300 K, without spin–orbit coupling. The plasma frequency is Drude's, unscreened. All electrons are taken to have one mean free path λ, which isn't calculated. Correlations that make electrons heavier are left out."], "values": {"plasma_frequency_eV": 4.14, "rms_fermi_velocity_1e5_m_per_s": 6.36, "resistivity_times_mean_free_path_1e-16_ohm_m2": 19.6, "lowest_plasma_frequency_eV": 4.08, "highest_plasma_frequency_eV": 4.24, "resistivity_times_mean_free_path_along_best_axis_1e-16_ohm_m2": 18.9, "resistivity_times_mean_free_path_along_worst_axis_1e-16_ohm_m2": 20.1}, "structure": {"cell": {"a": 10.402, "b": 14.722, "c": 9.001, "beta": 125.31}, "sites": [["Mg", "2a", 0, 0, 0], ["Mg", "2a", 0.0003, 0, 0.6505], ["Mg", "2a", 0.3163, 0, 0.7077], ["Mg", "2a", 0.3509, 0, 0.343], ["Mg", "2a", 0.6117, 0, 0.2806], ["Mg", "4b", 0.0175, 0.3014, 0.3128], ["Mg", "4b", 0.0439, 0.3588, 0.997], ["Mg", "4b", 0.1993, 0.1988, 0.6809], ["Mg", "4b", 0.3289, 0.3296, 0.0003], ["Mg", "4b", 0.3423, 0.3451, 0.3879], ["Mg", "4b", 0.443, 0.158, 0.5978], ["Cu", "2a", 0.8217, 0, 0.177], ["Al", "2a", 0.6417, 0, 0.8333], ["Al", "4b", 0.0869, 0.0904, 0.3583], ["Al", "4b", 0.1848, 0.1827, 0.184], ["Al", "4b", 0.2252, 0.4083, 0.6313], ["Al", "4b", 0.2767, 0.0903, 0.9965], ["Al", "4b", 0.4976, 0.3176, 0.8112]], "relaxed_in": "r²SCAN", "starting_structure": "a calculated one from the Alexandria database"}, "ground_state": {"method": "r²SCAN", "program": "dft", "energy_above_hull_meV_per_atom": 13, "magnetic_order": "none"}, "notes_on_the_results": {"notes": ["The plasma frequency is 4.24 eV at 2° from the normal to the bc plane, 4.10 at 2° from c and 4.08 along b, with a root mean square of 4.14. On their own k-mesh, these sums have 0.31 states per eV and atom at the Fermi level.", "The resistivity times λ is 18.9 × 10⁻¹⁶ Ω m² at 4° from the normal to the bc plane, 19.9 at 4° from c and 20.1 along b, with a harmonic mean of 19.6."]}, "run_times": {"this_property": ["r²SCAN single point with band energies, 10 runs (29 atoms, 90 k-points): from 33 s (bands at 48 k-points) to 4.5 min (bands at 1,031 k-points) on 16 vCPUs (AMD EPYC), summing to 24 min.", "BoltzTraP2, band interpolation and Boltzmann transport, 5 runs (29 atoms, 10 bands): from 7 s (48 irreducible k-points) to 34 s (2,062 irreducible k-points) on 4 vCPUs (AMD EPYC), summing to 73 s.", "Together these used 6.4 vCPU-hours."]}}